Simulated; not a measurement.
{"material": "amorphous SiO₂/largely crystalline HfO₂ with an oxide layer of 50% In and 50% U", "family": "dipole layers between amorphous silica and largely crystalline hafnia", "design": {"dopant": "U", "codopant": "In", "share": 50}, "added_cations_1e14_per_cm2": {"In": 3.63, "U": 3.63}, "method": "Learned potentials made this structure. NEP89 quenched the two films, and PET-MAD relaxed them, and then, with every mass set to 25 u, melted the middle of the stack at 5000 K, held it at 3200 K for 4.5 ps, cooled it to 1400 K in 9 ps and then to 100 K, and relaxed it. r²SCAN at 500 eV (PAW, Γ point, dipole correction) then relaxed it for up to 12 steps, towards 0.12 eV/Å. Atoms tagged 0 stayed where the potentials put them, and those tagged 2 moved as one body. The undoped stacks' and crystalline oxides' values were calculated beforehand in the DFT code, with the same PAW files. A threshold shift is the vacuum step of a blank, which is the same stack with a layer of HfO₂, less this stack's.", "check_against_measurements": "This method missed its check: for six elements, differences between mean shifts were 0.32 V off, where 0.25 was allowed and predicting no change gives 0.44. That supports a large change's direction, and not its size. The other quantities are unchecked. No measured shift was compared for In. No measured shift was compared for U.", "limits": "There is no silicon channel, gate metal or fixed charge, and the layer was put at the interface by hand. The potentials have no explicit long-range electrostatics. PET-MAD's energies favour large dipoles more than r²SCAN's do, so it probably exaggerates differences between layers. The slab's free faces can set its gap. The melt's height is fixed by an assumed volume for each oxide, which the added thickness mostly repeats.", "note": "This is one small glass. Its step scatters from glass to glass by 0.6 to 1.2 V, depending on the layer, so only the mean of many is a prediction. A state's shares are as the DFT code divides it among the atoms, and another division would give other shares.", "zero_of_the_shifts": "The blank only adds HfO₂ to HfO₂, which should shift nothing, yet its vacuum step lies 0.26 ± 0.05 V from that of the stack with no layer, for an unknown cause. So the zero of these shifts is unsure by about that much, and those from the blank were mostly more negative than the measured ones. This layer's mean shift is negative from the blank and positive from the stack with no layer, so the calculation doesn't show which way it moves a threshold.", "threshold_shift_of_all_cells_V": {"mean": -0.14, "standard_error": 0.062, "cells": 125, "mean_from_the_stack_with_no_layer": 0.115}, "r2SCAN": {"vacuum_step_hafnia_less_silica_eV": -1.362, "slab_gap_eV": 1.667, "highest_filled_state_shares": {"O": 0.89, "Si": 0.01, "Hf": 0.01, "U": 0.08, "In": 0.01}, "lowest_empty_state_shares": {"O": 0.14, "Si": 0.0, "Hf": 0.01, "U": 0.85, "In": 0.0}, "threshold_shift_V": -0.255, "largest_force_left_eV_per_angstrom": 0.098, "dopants": {"In": {"effective_coordination_number": 4.73, "oxygen_bond_angstrom": 2.127, "share_of_its_oxygens_on_Si": 0.33, "share_of_its_oxygens_on_Hf": 0.67}, "U": {"effective_coordination_number": 4.58, "oxygen_bond_angstrom": 2.013, "share_of_its_oxygens_on_Si": 0.33, "share_of_its_oxygens_on_Hf": 0.52}}, "Si_O_Si_bridges": 41, "oxygens_on_one_Si": 14, "O_O_bonds": 0}, "structure_from_the_learned_potentials": {"cell_angstrom": [10.5, 10.5, 30.0], "elements": "O O O O Si O Si O O O O O Si O O Si Si Si O Si Si O O O Si O Si O O Si O O O Si O O O O O Si Si O O Si O O O O O Si Si O O O O O O Si Si O Si O O O Si Si O O Si O O Si O O Hf Hf O O O O O O O O O Hf Hf O Hf O Hf Hf Hf Hf O O Hf O Hf O O O O O O O O Hf Hf O Hf Hf Hf O O O Hf O O O O O O Hf O Hf O O O O O O Hf Hf O O O Hf O O O O Hf Hf O U U In In U O O O In O O O O O O O In O O O O O O U O", "tags": "10110000110111101011100100001110110111110001000101110100000011100101001011211212112221121211122221221211121222221122222121121111121221211112221211111111111111111111111111", "positions_angstrom": [[2.931, 8.049, 10.184], [8.443, 6.073, 7.935], [4.826, 6.011, 13.256], [6.152, 0.136, 12.293], [9.724, 2.888, 8.416], [2.887, 0.908, 8.121], [4.263, 3.494, 7.088], [10.034, 6.24, 5.925], [0.64, 9.147, 10.328], [4.147, 1.517, 12.7], [4.219, 4.968, 6.422], [9.109, 5.966, 10.801], [3.513, 1.775, 9.366], [5.02, 6.621, 10.675], [8.687, 7.461, 15.011], [7.697, 0.242, 5.946], [2.849, 2.355, 12.234], [8.454, 5.959, 6.302], [6.724, 2.043, 10.726], [1.968, 2.469, 14.872], [5.208, 7.182, 12.232], [3.634, 6.554, 8.283], [2.22, 6.694, 6.119], [1.418, 9.434, 13.323], [1.938, 1.7, 7.034], [7.77, 4.581, 5.711], [6.352, 8.117, 6.205], [4.83, 7.526, 6.061], [7.514, 4.255, 9.616], [6.073, 0.573, 10.723], [9.14, 5.147, 16.269], [3.028, 2.708, 6.332], [8.9, 8.754, 9.023], [8.737, 5.319, 9.336], [8.655, 2.882, 7.229], [9.089, 2.065, 9.669], [8.656, 3.574, 11.851], [1.739, 1.956, 13.318], [5.705, 0.216, 14.773], [7.998, 2.959, 10.507], [7.491, 9.409, 8.589], [9.236, 10.458, 5.502], [0.541, 7.594, 8.02], [2.077, 5.178, 11.822], [6.641, 9.567, 5.473], [3.904, 3.24, 8.681], [10.012, 4.357, 9.051], [6.785, 9.892, 9.934], [6.643, 8.289, 7.788], [3.627, 6.588, 9.857], [9.561, 6.121, 14.994], [4.143, 8.412, 12.477], [7.672, 0.173, 7.58], [0.619, 4.487, 11.82], [0.144, 10.117, 7.787], [0.609, 8.67, 5.618], [5.844, 3.1, 6.917], [0.024, 8.908, 8.868], [0.727, 7.261, 6.419], [7.322, 1.73, 5.394], [9.568, 4.919, 12.021], [3.113, 3.984, 12.414], [2.652, 5.39, 10.318], [1.306, 0.767, 5.862], [0.179, 10.134, 6.157], [5.555, 1.146, 13.46], [0.671, 2.4, 7.835], [9.338, 5.47, 13.513], [3.73, 6.478, 6.686], [7.495, 7.1, 5.66], [4.654, 0.809, 9.98], [7.357, 3.101, 6.3], [10.214, 4.12, 18.784], [4.834, 3.66, 18.958], [7.21, 7.283, 24.178], [3.191, 2.221, 19.394], [7.189, 1.849, 20.712], [8.358, 2.033, 24.606], [2.701, 3.1, 17.624], [8.684, 3.784, 22.793], [4.767, 9.031, 20.798], [9.992, 9.114, 20.952], [3.108, 5.529, 24.604], [0.71, 3.78, 22.6], [0.671, 9.032, 24.559], [3.677, 8.958, 18.742], [5.75, 0.345, 20.388], [8.359, 9.031, 24.606], [6.317, 3.732, 20.411], [5.958, 3.785, 22.594], [3.482, 5.472, 19.238], [4.514, 3.591, 16.825], [0.647, 7.442, 20.429], [7.21, 3.783, 24.18], [3.114, 9.036, 24.602], [5.917, 9.034, 24.547], [4.55, 9.035, 23.073], [7.501, 4.022, 18.698], [9.801, 9.033, 23.084], [3.113, 2.033, 24.602], [9.708, 2.027, 20.994], [3.429, 3.783, 22.785], [1.394, 1.762, 19.824], [7.43, 5.541, 20.77], [4.164, 0.438, 18.96], [3.434, 7.284, 22.793], [5.402, 9.128, 17.497], [4.549, 2.035, 23.073], [7.213, 0.282, 24.179], [0.669, 2.034, 24.561], [9.801, 2.034, 23.085], [1.963, 3.782, 24.183], [6.394, 0.202, 16.811], [8.175, 10.318, 15.971], [8.682, 7.286, 22.788], [5.913, 5.534, 24.55], [1.963, 7.283, 24.184], [5.96, 7.282, 22.592], [0.712, 7.286, 22.599], [4.923, 5.492, 20.863], [3.433, 0.286, 22.786], [1.766, 5.822, 17.827], [6.719, 7.699, 12.447], [1.968, 0.282, 24.185], [0.59, 6.518, 15.363], [6.166, 7.224, 20.436], [6.083, 4.615, 15.731], [1.677, 8.714, 19.038], [4.653, 2.056, 20.952], [0.665, 5.537, 24.551], [4.264, 5.542, 17.228], [8.355, 5.536, 24.603], [4.547, 5.532, 23.075], [8.725, 5.596, 19.195], [5.917, 2.036, 24.546], [7.184, 6.899, 18.603], [7.079, 0.407, 18.723], [0.58, 3.489, 20.469], [4.661, 7.214, 19.056], [8.686, 0.283, 22.794], [0.712, 0.282, 22.604], [5.961, 0.282, 22.593], [10.041, 0.563, 16.504], [9.797, 5.536, 23.079], [3.616, 2.888, 15.072], [7.433, 8.88, 14.078], [2.144, 8.737, 11.848], [5.185, 4.185, 13.835], [7.68, 3.562, 16.61], [1.133, 7.569, 17.121], [7.369, 9.339, 20.648], [8.752, 9.679, 13.176], [10.106, 5.581, 20.888], [5.708, 7.023, 17.007], [1.196, 3.862, 15.064], [10.052, 7.111, 18.711], [1.306, 1.328, 15.828], [5.979, 2.164, 16.846], [9.37, 2.428, 16.548], [2.536, 2.033, 10.667], [9.822, 0.274, 18.478], [0.529, 3.97, 16.929], [6.322, 2.548, 13.63], [1.965, 6.64, 12.467], [3.068, 8.199, 16.958], [2.391, 6.634, 20.392], [0.366, 9.164, 16.375], [2.493, 3.999, 20.236], [8.826, 0.259, 20.193], [6.167, 7.99, 15.18]]}, "structure_after_r2SCAN": {"cell_angstrom": [10.5, 10.5, 30.0], "elements": "O O O O Si O Si O O O O O Si O O Si Si Si O Si Si O O O Si O Si O O Si O O O Si O O O O O Si Si O O Si O O O O O Si Si O O O O O O Si Si O Si O O O Si Si O O Si O O Si O O Hf Hf O O O O O O O O O Hf Hf O Hf O Hf Hf Hf Hf O O Hf O Hf O O O O O O O O Hf Hf O Hf Hf Hf O O O Hf O O O O O O Hf O Hf O O O O O O Hf Hf O O O Hf O O O O Hf Hf O U U In In U O O O In O O O O O O O In O O O O O O U O", "tags": "10110000110111101011100100001110110111110001000101110100000011100101001011211212112221121211122221221211121222221122222121121111121221211112221211111111111111111111111111", "positions_angstrom": [[2.847, 8.115, 10.156], [8.443, 6.073, 7.935], [4.642, 6.146, 13.207], [5.851, 0.218, 12.288], [9.724, 2.888, 8.416], [2.887, 0.908, 8.121], [4.263, 3.494, 7.088], [10.034, 6.24, 5.925], [0.591, 9.224, 10.329], [3.634, 1.427, 12.717], [4.219, 4.968, 6.422], [8.962, 6.004, 10.744], [3.428, 1.82, 9.371], [4.945, 6.726, 10.661], [8.275, 7.66, 14.924], [7.697, 0.242, 5.946], [2.482, 2.429, 12.181], [8.454, 5.959, 6.302], [6.734, 1.992, 10.71], [1.38, 2.686, 14.774], [5.112, 7.286, 12.21], [3.634, 6.554, 8.283], [2.22, 6.694, 6.119], [1.349, 9.56, 13.288], [1.938, 1.7, 7.034], [7.77, 4.581, 5.711], [6.352, 8.117, 6.205], [4.83, 7.526, 6.061], [7.503, 4.193, 9.557], [5.99, 0.581, 10.703], [8.607, 5.363, 16.151], [3.028, 2.708, 6.332], [8.895, 8.763, 9.037], [8.701, 5.289, 9.305], [8.655, 2.882, 7.229], [9.11, 2.058, 9.673], [8.589, 3.591, 11.837], [1.258, 2.193, 13.191], [5.214, 0.406, 14.732], [7.986, 2.928, 10.49], [7.491, 9.409, 8.589], [9.236, 10.458, 5.502], [0.541, 7.594, 8.02], [1.928, 5.311, 11.794], [6.641, 9.567, 5.473], [3.904, 3.24, 8.681], [10.012, 4.357, 9.051], [6.703, 9.894, 9.915], [6.643, 8.289, 7.788], [3.553, 6.666, 9.846], [9.107, 6.296, 14.884], [4.075, 8.556, 12.441], [7.672, 0.173, 7.58], [0.458, 4.674, 11.842], [0.144, 10.117, 7.787], [0.609, 8.67, 5.618], [5.844, 3.1, 6.917], [0.024, 8.908, 8.868], [0.727, 7.261, 6.419], [7.322, 1.73, 5.394], [9.383, 5.006, 11.999], [2.902, 4.042, 12.379], [2.553, 5.484, 10.311], [1.306, 0.767, 5.862], [0.179, 10.134, 6.157], [5.116, 1.24, 13.363], [0.671, 2.4, 7.835], [8.988, 5.634, 13.415], [3.73, 6.478, 6.686], [7.495, 7.1, 5.66], [4.55, 0.882, 10.042], [7.357, 3.101, 6.3], [9.489, 4.459, 18.716], [4.108, 3.984, 18.908], [6.418, 7.652, 24.115], [2.442, 2.572, 19.352], [6.405, 2.209, 20.63], [7.566, 2.402, 24.543], [2.009, 3.428, 17.558], [7.892, 4.154, 22.73], [4.001, 9.375, 20.731], [9.221, 9.465, 20.862], [2.315, 5.899, 24.541], [-0.082, 4.15, 22.537], [-0.121, 9.402, 24.496], [2.925, 9.292, 18.735], [4.983, 0.704, 20.355], [7.567, 9.4, 24.543], [5.562, 4.096, 20.368], [5.166, 4.154, 22.531], [2.75, 5.818, 19.127], [3.895, 3.867, 16.781], [-0.089, 7.801, 20.361], [6.418, 4.152, 24.117], [2.321, 9.406, 24.54], [5.125, 9.404, 24.484], [3.757, 9.404, 23.01], [6.777, 4.379, 18.642], [9.009, 9.403, 23.021], [2.32, 2.403, 24.539], [8.922, 2.388, 20.909], [2.637, 4.152, 22.722], [0.658, 2.126, 19.82], [6.688, 5.886, 20.731], [3.399, 0.779, 18.941], [2.642, 7.653, 22.73], [4.649, 9.503, 17.472], [3.757, 2.404, 23.01], [6.421, 0.651, 24.116], [-0.124, 2.404, 24.498], [9.009, 2.404, 23.022], [1.171, 4.151, 24.12], [5.751, 0.471, 16.749], [7.581, 10.559, 16.021], [7.89, 7.656, 22.725], [5.121, 5.903, 24.487], [1.171, 7.652, 24.121], [5.168, 7.651, 22.529], [-0.08, 7.655, 22.536], [4.167, 5.847, 20.795], [2.641, 0.655, 22.723], [1.073, 6.091, 17.751], [6.594, 7.846, 12.484], [1.175, 0.652, 24.122], [0.124, 6.733, 15.285], [5.418, 7.552, 20.399], [5.482, 4.754, 15.68], [0.907, 9.089, 18.905], [3.885, 2.412, 20.904], [-0.127, 5.907, 24.488], [3.65, 5.828, 17.146], [7.563, 5.905, 24.54], [3.754, 5.902, 23.012], [7.995, 5.946, 19.148], [5.125, 2.405, 24.484], [6.482, 7.288, 18.588], [6.429, 0.687, 18.703], [-0.164, 3.856, 20.408], [3.951, 7.552, 18.99], [7.894, 0.652, 22.731], [-0.081, 0.652, 22.541], [5.168, 0.652, 22.53], [9.443, 0.825, 16.471], [9.005, 5.906, 23.016], [3.011, 3.105, 15.046], [7.048, 9.144, 14.122], [2.09, 8.844, 11.837], [4.692, 4.284, 13.788], [7.094, 3.827, 16.605], [0.438, 7.853, 17.037], [6.606, 9.731, 20.683], [8.396, 10.031, 13.35], [9.359, 5.96, 20.82], [4.975, 7.416, 16.978], [0.561, 4.048, 14.969], [9.353, 7.432, 18.627], [0.709, 1.538, 15.723], [5.348, 2.405, 16.851], [8.768, 2.678, 16.528], [2.347, 2.13, 10.582], [9.171, 0.597, 18.457], [-0.054, 4.226, 16.88], [5.825, 2.671, 13.445], [1.89, 6.772, 12.451], [2.385, 8.42, 16.956], [1.678, 7.061, 20.258], [-0.29, 9.427, 16.219], [1.738, 4.387, 20.151], [8.07, 0.608, 20.12], [5.743, 8.27, 15.23]]}, "run_times": ["melt and quench of 2 cells with the learned potential PET-MAD, 64 runs (170 atoms): 2,720 to 5,560 s each on 4 vCPUs (AMD EPYC, Intel Xeon).", "r²SCAN relaxation, 128 runs (170 atoms): 458 to 3,159 s each on 16 vCPUs (AMD EPYC, Intel Xeon).", "HSE06 single point, 4 runs (170 atoms): 828 to 1,350 s each on 16 vCPUs (AMD EPYC, Intel Xeon)."]}